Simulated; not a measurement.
{"film": "amorphous InGaZnO₄", "defect": "none", "method": "Plane-wave PAW DFT in VASP 6.6.1, with the potentials In_d, Ga_d_GW, Zn, O and H, at 450 eV, in a periodic amorphous cell of about 72 metal atoms, made self-consistent at the one k-point (¼, ¼, ¼). Each run begins with a rough one in PBEsol, which in a charged cell gives a BRMIX warning, as it starts from neutral atoms. Every run is a single point at a structure that r²SCAN relaxed in our DFT code, in a cell that a learned potential had quenched. r²SCAN and LAK are meta-GGAs, and HSE06 is a screened hybrid. A quadrupole coupling, as NMR sees it, is C_Q = eQV_zz/h, where V_zz is the largest principal value in size of the electric field gradient at the nucleus, with the atoms at rest and no spin. η is that tensor's asymmetry, from 0 to 1, and near 1 the sign of C_Q means little. Q is 2.85783 for ²H, −25.58 for ¹⁷O, 772 for ¹¹⁵In, 107 for ⁷¹Ga and 122 for ⁶⁷Zn, in mb (Pyykkö, Mol. Phys. 116, 1328, 2018), the last good to 8%. The cores are frozen, so their polarisation is left out. Semicore r²SCAN frees the s and p shells under the metals' d shells, with their _sv_GW potentials at 520 eV. In, Ga and Zn count as bonded to O within 2.65, 2.35 and 2.5 Å, and to H within 2.45, 2.2 and 2.25, and H to O within 1.3.", "film's_making": "The film is modelled by 8 cubic, periodic and stoichiometric cells of 168 atoms, with no surface and no hydrogen of their own. A learned potential cooled each from a melt, at 10 K/ps from 1,900 to 700 K, at no pressure. r²SCAN relaxed the cells to zero pressure, though a cube keeps a shear stress of about 1 GPa, and aged them: it put a vacancy (neutral, and +2) or a proton at each O, or a hydride beside each metal atom, relaxed, undid that and relaxed again, and kept any form that was over 0.04 eV lower with no O–O or metal–metal bond. A wider search can still find lower ones. A sputtered or ALD film isn't made so, and its structure may differ.", "known_errors": "Against PySCF's r²SCAN with all electrons in 11 small molecules, the gradients at In, Ga and Zn were on average 10 to 12% too small with the usual potentials, and 2 to 4% with semicore ones, which free the next s and p shells. With either they were about 4% too small at O, and 3% too large at H. In four cells of amorphous InGaZnO₄, semicore potentials raised In's by 10%, Ga's by 9% and Zn's by 4%. No value here is corrected for that. In five defects' cells with the usual potentials, a cutoff of 600 eV or four k-points moved an element's in r²SCAN by under 1% on average. No larger cell was tried, and no second code has repeated a film.", "lab_check": "Against seven measured couplings of Zn, Ga and O in crystalline oxides and hydroxides, r²SCAN's median miss was 20%, which misses our bar of 15%, LAK's 20% and HSE06's 18%. r²SCAN's were 20 to 26% too small at three Ga, 43% at the one Zn, and up to 17% too large at three O. With semicore potentials, which we tried afterwards, its median miss was 18%. We found none at In or H, or in a film.", "series": "Quadrupole couplings: perfect cells of amorphous InGaZnO₄", "cell": {"name": "cell 5", "atoms": "In24 Ga24 Zn24 O96", "side_Å": 12.84, "film's_density_g/cm³": 5.84}, "¹¹⁵In": {"columns": "the atom (and its neighbours), its shortest and longest bonds in Å, C_Q in MHz in r²SCAN, LAK, HSE06 and semicore r²SCAN, and η in r²SCAN", "rows": ["0 (6 O) 2.14 2.38 151 150 159 170 0.94", "1 (5 O) 2.06 2.24 319 314 337 348 0.29", "2 (5 O) 2.05 2.25 -177 -176 -186 -181 0.21", "3 (4 O) 2.03 2.09 226 223 236 250 0.76", "4 (6 O) 2.13 2.27 99 98 103 101 0.91", "5 (5 O) 2.09 2.22 271 270 286 301 0.82", "6 (6 O) 2.09 2.38 270 268 283 291 0.57", "7 (6 O) 2.12 2.28 145 144 153 163 0.17", "8 (5 O) 2.05 2.18 -99 -97 -107 -102 0.54", "9 (6 O) 2.05 2.34 -268 -266 -283 -295 0.99", "10 (6 O) 2.03 2.26 -206 -205 -220 -227 0.56", "11 (5 O) 2.10 2.21 126 125 131 142 0.38", "12 (6 O) 2.11 2.28 -148 -147 -154 -145 0.07", "13 (6 O) 2.04 2.61 -268 -266 -282 -281 0.96", "14 (5 O) 2.05 2.37 -254 -253 -268 -278 0.71", "15 (5 O) 2.03 2.54 189 185 199 199 0.37", "16 (5 O) 2.06 2.34 195 193 201 226 0.40", "17 (5 O) 2.06 2.20 -75 -75 -79 86 1.00", "18 (6 O) 2.10 2.40 -231 -230 -245 -244 0.43", "19 (5 O) 2.08 2.28 114 113 119 131 0.50", "20 (5 O) 2.06 2.22 -215 -213 -229 239 0.98", "21 (5 O) 2.05 2.20 -102 -100 -109 -100 0.70", "22 (6 O) 2.09 2.47 135 133 141 163 0.72", "23 (6 O) 2.11 2.56 141 140 150 161 0.68"], "mean_size_of_C_Q_MHz": {"all": {"r²SCAN": 184, "LAK": 183, "HSE06": 194, "semicore r²SCAN": 201}, "the 12 with 5 O": {"r²SCAN": 178, "LAK": 176, "HSE06": 188, "semicore r²SCAN": 194}, "the 11 with 6 O": {"r²SCAN": 188, "LAK": 186, "HSE06": 197, "semicore r²SCAN": 204}}}, "⁷¹Ga": {"columns": "the atom (and its neighbours), its shortest and longest bonds in Å, C_Q in MHz in r²SCAN, LAK, HSE06 and semicore r²SCAN, and η in r²SCAN", "rows": ["24 (5 O) 1.89 2.13 -19.6 -19.9 -20.5 -21.6 0.31", "25 (5 O) 1.82 2.04 -8.8 9.0 -9.3 -9.2 0.99", "26 (4 O) 1.81 1.87 14.9 15.1 15.8 16.4 0.36", "27 (4 O) 1.82 1.86 10.6 10.7 11.0 12.0 0.50", "28 (4 O) 1.80 1.85 11.6 11.6 12.0 12.7 0.37", "29 (4 O) 1.81 1.87 16.8 16.8 17.5 17.8 0.47", "30 (5 O) 1.87 2.34 23.4 23.6 24.1 25.7 0.27", "31 (4 O) 1.79 1.94 24.9 25.0 26.1 27.1 0.84", "32 (4 O) 1.83 1.89 -15.1 -15.1 -15.9 -17.0 0.93", "33 (4 O) 1.82 1.92 -19.2 -19.3 -20.1 -21.3 0.65", "34 (4 O) 1.82 1.98 27.0 27.0 28.0 29.4 0.43", "35 (4 O) 1.79 1.88 19.0 19.1 19.8 21.0 0.33", "36 (5 O) 1.82 2.11 -18.1 -18.2 -18.8 -19.7 0.63", "37 (4 O) 1.80 1.85 14.7 14.7 15.1 16.4 0.71", "38 (4 O) 1.79 1.91 21.7 21.8 22.5 23.1 0.75", "39 (4 O) 1.81 1.92 20.6 20.8 21.6 23.0 0.67", "40 (4 O) 1.84 1.88 8.8 8.9 9.3 10.1 0.55", "41 (5 O) 1.86 2.00 24.6 24.8 25.2 26.2 0.08", "42 (4 O) 1.81 1.90 17.3 17.4 18.2 19.0 0.78", "43 (4 O) 1.86 1.90 -11.7 -11.7 -12.1 -12.3 0.62", "44 (6 O) 1.92 2.14 -8.8 -8.8 -9.0 -9.8 0.70", "45 (4 O) 1.83 1.94 19.2 19.5 19.9 20.7 0.50", "46 (4 O) 1.83 1.86 -9.0 -8.9 -9.4 -10.1 0.81", "47 (4 O) 1.81 1.90 -13.4 -13.6 -14.1 -14.7 0.60"], "mean_size_of_C_Q_MHz": {"all": {"r²SCAN": 16.6, "LAK": 16.7, "HSE06": 17.3, "semicore r²SCAN": 18.2}, "the 18 with 4 O": {"r²SCAN": 16.4, "LAK": 16.5, "HSE06": 17.1, "semicore r²SCAN": 18.0}, "the 5 with 5 O": {"r²SCAN": 18.9, "LAK": 19.1, "HSE06": 19.6, "semicore r²SCAN": 20.5}}}, "⁶⁷Zn": {"columns": "the atom (and its neighbours), its shortest and longest bonds in Å, C_Q in MHz in r²SCAN, LAK, HSE06 and semicore r²SCAN, and η in r²SCAN", "rows": ["48 (4 O) 1.94 1.99 24.2 24.6 24.4 25.0 0.07", "49 (5 O) 1.94 2.33 -31.5 -32.1 -32.7 -32.5 0.24", "50 (5 O) 1.93 2.25 -13.2 -13.4 -13.7 -13.4 0.44", "51 (5 O) 1.87 2.26 28.0 28.5 28.4 28.8 0.34", "52 (4 O) 1.92 2.12 22.3 22.8 22.6 24.0 0.62", "53 (5 O) 2.03 2.35 -7.4 -7.6 -7.6 -8.9 0.85", "54 (4 O) 1.94 2.02 -18.2 -18.5 -19.0 18.3 0.98", "55 (5 O) 1.94 2.29 22.4 23.0 22.8 22.9 0.70", "56 (5 O) 1.99 2.21 19.3 19.8 19.5 20.6 0.25", "57 (4 O) 1.88 2.20 33.4 33.9 33.7 34.8 0.87", "58 (5 O) 2.02 2.18 20.8 21.2 20.9 22.0 0.77", "59 (4 O) 1.92 2.07 -16.1 -16.3 -16.8 -16.6 0.63", "60 (6 O) 2.02 2.36 16.0 16.5 16.1 16.3 0.39", "61 (4 O) 1.94 2.07 18.9 19.4 19.5 19.3 0.75", "62 (4 O) 1.93 1.96 -13.5 -13.5 -14.1 -13.3 0.57", "63 (5 O) 2.02 2.15 4.2 4.3 4.2 4.2 0.52", "64 (4 O) 1.93 2.01 -8.3 -8.4 -8.6 -8.9 0.17", "65 (4 O) 1.91 2.18 42.7 43.5 42.9 44.6 0.20", "66 (5 O) 2.04 2.20 11.1 11.4 11.1 11.0 0.12", "67 (4 O) 1.96 2.08 -18.4 -18.8 -19.2 -20.1 0.83", "68 (4 O) 1.91 2.11 24.2 24.5 24.6 25.1 0.58", "69 (4 O) 1.93 2.03 -20.7 -21.0 -21.8 -21.6 0.82", "70 (4 O) 1.92 2.03 14.7 15.0 15.1 14.2 0.83", "71 (5 O) 2.01 2.23 17.8 18.3 18.0 18.6 0.47"], "mean_size_of_C_Q_MHz": {"all": {"r²SCAN": 19.5, "LAK": 19.8, "HSE06": 19.9, "semicore r²SCAN": 20.2}, "the 13 with 4 O": {"r²SCAN": 21.2, "LAK": 21.6, "HSE06": 21.7, "semicore r²SCAN": 22.0}, "the 10 with 5 O": {"r²SCAN": 17.6, "LAK": 18.0, "HSE06": 17.9, "semicore r²SCAN": 18.3}}}, "¹⁷O": {"columns": "the atom (and its neighbours), its shortest and longest bonds in Å, C_Q in MHz in r²SCAN, LAK, HSE06 and semicore r²SCAN, and η in r²SCAN", "rows": ["72 (GaZn3) 1.89 2.17 4.48 4.26 4.64 4.47 0.60", "73 (InZn2) 1.88 2.07 2.75 2.50 2.90 2.76 0.40", "74 (InZn3) 1.93 2.33 2.93 2.71 3.08 2.93 0.36", "75 (Ga2Zn) 1.85 1.96 5.91 5.53 6.09 5.92 0.65", "76 (InGa2) 1.83 2.16 5.73 5.43 5.88 5.74 0.04", "77 (GaZn3) 1.83 2.13 -4.02 -3.85 -4.16 -4.02 0.37", "78 (GaZn2) 1.79 1.93 4.03 3.74 4.22 4.04 0.21", "79 (InGaZn) 1.82 2.10 5.82 5.50 5.98 5.82 0.60", "80 (InZn3) 1.93 2.16 1.62 1.50 1.69 1.62 0.88", "81 (InZn3) 1.94 2.20 3.47 3.24 3.62 3.45 0.80", "82 (InGaZn) 1.84 2.13 3.64 3.35 3.85 3.63 0.68", "83 (In2GaZn) 1.96 2.37 2.82 2.66 2.94 2.80 0.68", "84 (In3Zn) 1.94 2.20 -1.95 -1.88 -2.03 -1.94 0.58", "85 (InGaZn2) 1.90 2.17 -2.88 -2.72 -3.03 -2.88 0.54", "86 (InGaZn) 1.82 2.10 5.69 5.30 5.90 5.70 0.52", "87 (InGaZn) 1.84 2.14 3.72 3.38 3.93 3.73 0.89", "88 (InGaZn2) 1.85 2.22 2.71 2.52 2.88 2.72 0.65", "89 (InZn3) 1.95 2.08 2.23 2.13 -2.37 2.23 0.99", "90 (In3Ga) 2.01 2.44 1.83 1.73 1.96 1.84 0.75", "91 (InGaZn2) 1.85 2.25 -2.50 -2.39 -2.57 -2.49 0.75", "92 (In3Ga) 1.83 2.27 -2.23 -2.06 -2.34 -2.23 0.70", "93 (InGa2) 1.81 2.25 5.58 5.23 5.76 5.60 0.62", "94 (In3Ga) 1.90 2.29 -3.22 -3.10 -3.32 -3.20 0.32", "95 (InGa3) 1.85 2.17 -2.92 2.83 -3.03 -2.92 0.99", "96 (InGa2Zn) 1.86 2.29 -3.31 -3.21 -3.39 -3.32 0.56", "97 (In2Ga2) 1.86 2.61 4.55 4.39 4.65 4.55 0.66", "98 (GaZn2) 1.82 1.98 5.23 4.89 5.38 5.23 0.32", "99 (InZn3) 1.97 2.13 0.94 0.86 1.00 0.94 0.65", "100 (InGaZn) 1.93 2.07 3.11 -2.85 3.30 3.11 0.99", "101 (InGaZn) 1.79 2.14 5.50 5.06 5.73 5.50 0.65", "102 (In2GaZn) 1.97 2.54 1.72 1.58 1.83 1.71 0.84", "103 (InGaZn2) 1.90 2.17 -2.93 -2.71 -3.10 -2.92 0.56", "104 (In3Ga) 1.87 2.47 2.92 2.77 3.04 2.92 0.66", "105 (Ga2Zn) 1.83 1.99 -5.67 -5.37 -5.88 -5.70 0.97", "106 (In3Zn) 2.05 2.21 1.90 1.76 1.95 1.88 0.76", "107 (GaZn2) 1.87 2.07 -4.40 -4.20 -4.57 -4.40 0.22", "108 (InGaZn) 1.83 2.06 -4.53 -4.20 -4.80 -4.54 0.94", "109 (In2Ga) 1.83 2.06 5.39 4.90 5.69 5.39 0.31", "110 (InGa3) 1.87 2.38 2.58 2.49 2.66 2.59 0.57", "111 (In2Ga) 1.91 2.07 6.13 5.80 6.32 6.12 0.29", "112 (In2Ga) 1.84 2.20 4.25 3.95 4.46 4.25 0.88", "113 (GaZn3) 1.84 2.22 -2.28 -2.21 -2.39 -2.29 0.30", "114 (In2Ga) 1.81 2.32 -4.78 -4.46 -5.01 -4.79 0.84", "115 (In2Zn2) 2.03 2.22 2.08 2.04 2.07 2.06 0.82", "116 (In2Ga) 1.85 2.17 4.97 4.52 5.26 4.97 0.33", "117 (In2Ga) 1.88 2.16 4.38 4.20 4.46 4.39 0.58", "118 (Ga2Zn) 1.85 1.93 5.76 5.33 5.97 5.77 0.57", "119 (Ga2Zn2) 1.89 2.29 -1.63 -1.55 -1.69 -1.65 0.83", "120 (InGaZn) 1.79 2.16 4.93 4.50 5.18 4.94 0.47", "121 (In2Zn) 1.99 2.08 3.18 2.78 3.45 3.18 0.45", "122 (In3Ga) 2.04 2.38 -1.18 -1.13 -1.23 -1.17 0.75", "123 (In2Zn2) 1.91 2.33 -2.85 -2.72 -2.95 -2.82 0.78", "124 (In2Ga2) 1.96 2.34 2.73 2.55 2.85 2.72 0.48", "125 (Ga2Zn2) 1.82 2.35 -2.91 -2.73 -3.09 -2.94 0.95", "126 (In2Ga) 1.85 2.13 5.09 4.76 5.27 5.09 0.45", "127 (In2GaZn) 1.94 2.19 2.10 2.00 2.24 2.10 0.40", "128 (InGaZn) 1.84 2.13 3.95 3.78 4.05 3.94 0.55", "129 (In2Zn) 1.87 2.05 4.87 4.40 5.15 4.87 0.68", "130 (InZn3) 1.96 2.09 -2.42 -2.30 -2.56 -2.41 0.60", "131 (Ga2Zn2) 1.87 2.36 -3.52 -3.39 -3.66 -3.54 0.67", "132 (In2Ga) 1.85 2.25 -4.08 -3.96 -4.18 -4.08 0.55", "133 (InGaZn2) 1.87 2.18 -1.75 -1.69 -1.82 -1.77 0.88", "134 (Ga2Zn2) 1.88 2.26 -3.40 -3.28 -3.53 -3.41 0.88", "135 (In3Ga) 1.98 2.24 2.11 1.97 2.19 2.09 0.28", "136 (InGaZn) 1.83 2.25 5.83 5.48 6.03 5.85 0.25", "137 (InGa2Zn) 1.87 2.26 2.06 1.96 -2.10 2.06 0.96", "138 (In3Zn) 2.02 2.34 2.14 1.94 2.32 2.12 0.68", "139 (In2GaZn) 1.90 2.24 -1.72 -1.69 -1.75 -1.73 0.95", "140 (InGaZn) 1.81 2.10 5.81 5.40 6.02 5.81 0.38", "141 (GaZn3) 1.82 2.16 -2.36 -2.19 -2.49 -2.37 0.60", "142 (InGaZn) 1.82 2.25 4.14 3.84 4.33 4.14 0.78", "143 (In2GaZn) 1.94 2.20 -2.03 -1.91 -2.17 -2.01 0.52", "144 (In2Ga2) 1.86 2.34 3.21 3.00 3.36 3.21 0.32", "145 (In2Zn) 2.04 2.10 3.83 3.53 4.03 3.81 0.42", "146 (In2Ga2) 1.92 2.16 2.50 2.41 2.57 2.49 0.29", "147 (In3Ga) 1.90 2.56 -2.15 -2.04 -2.25 -2.16 0.71", "148 (In2Ga) 1.80 2.10 5.18 4.78 5.43 5.18 0.48", "149 (InGaZn2) 1.86 2.23 -1.90 -1.86 -1.93 -1.91 0.12", "150 (InGa2) 1.81 2.09 5.40 5.04 5.63 5.42 0.58", "151 (Ga2Zn) 1.83 1.94 5.11 4.77 5.31 5.12 0.68", "152 (InGaZn) 1.89 2.18 3.59 3.40 3.74 3.60 0.65", "153 (In3Zn) 2.08 2.21 3.22 3.07 3.38 3.22 0.67", "154 (In2Ga) 1.80 2.13 -4.45 -4.24 4.69 4.46 1.00", "155 (InGa2) 1.89 2.28 3.62 3.35 3.82 3.63 0.38", "156 (InGa2Zn) 1.92 2.15 1.45 1.31 1.57 1.44 0.58", "157 (Ga3) 1.86 1.88 5.68 5.31 5.88 5.70 0.44", "158 (In2GaZn) 1.86 2.40 -1.85 -1.83 -1.92 -1.87 0.93", "159 (Ga2Zn) 1.85 1.94 5.21 4.90 5.41 5.22 0.42", "160 (In2Zn2) 2.01 2.14 -3.28 -3.12 -3.44 -3.26 0.78", "161 (In2Ga) 1.86 2.21 4.39 4.13 4.59 4.39 0.54", "162 (Ga2Zn) 1.81 2.08 3.40 3.17 3.56 3.41 0.54", "163 (In3Zn) 2.03 2.24 2.76 2.52 2.98 2.76 0.70", "164 (InZn3) 1.98 2.21 4.08 3.80 4.27 4.07 0.45", "165 (InGaZn) 1.82 2.05 4.67 4.39 4.85 4.67 0.87", "166 (In2Zn2) 2.02 2.27 2.57 2.38 2.65 2.56 0.37", "167 (InGaZn2) 1.83 2.14 -2.99 -2.83 -3.16 -3.00 0.28"], "mean_size_of_C_Q_MHz": {"all": {"r²SCAN": 3.53, "LAK": 3.32, "HSE06": 3.69, "semicore r²SCAN": 3.54}, "the 43 with 3 metals": {"r²SCAN": 4.73, "LAK": 4.41, "HSE06": 4.93, "semicore r²SCAN": 4.73}, "the 53 with 4 metals": {"r²SCAN": 2.56, "LAK": 2.43, "HSE06": 2.68, "semicore r²SCAN": 2.56}}}, "run_times": ["r²SCAN ground state, with core levels and field gradients, in VASP (168 atoms): 502 s on 16 vCPUs (AMD EPYC).", "LAK ground state, with core levels and field gradients, in VASP (168 atoms): 606 s on 16 vCPUs (AMD EPYC).", "HSE06 ground state, with core levels and field gradients, in VASP (168 atoms): 3,865 s on 16 vCPUs (AMD EPYC).", "semicore r²SCAN ground state, with core levels and field gradients, in VASP (168 atoms): 3,160 s on 16 vCPUs (Intel Xeon)."]}